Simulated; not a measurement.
{"material": "amorphous Al₀.₇Zn₀.₃O₁.₃₅ on GaN", "family": "amorphous insulators on GaN and silicon carbide", "design": {"channel": "GaN", "host": "Al", "guest": "Zn", "share": 0.3, "nitrogen": 0}, "what": "one periodic stack of amorphous Al₀.₇Zn₀.₃O₁.₃₅ and GaN(0001), with two interfaces", "formula": "Al40Ga120Zn17H18N120O86", "method": "Quenched from the melt with the learned potential PET-MAD, and partly relaxed in r²SCAN with the channel's inner planes held. The barriers use this stack's line-up, HSE06 edges for the channel, and dielectric-dependent PBE0 edges for the vibrating glass. The channel is two mirrored halves, whose backs are capped with hydrogen and face each other across a gap.", "check_against_measurements": {"summary": "Barriers for holes were compared with 18 photoemission values from three groups, mostly of simple oxides on GaN. A change of insulator within one group's values was 0.63 eV off, against 1.03 eV for predicting no change, but among the metal oxides alone it was hardly better than predicting no change. Barriers for electrons failed the same check (1.6 eV off, no better than no change), and oxynitrides, the interface's own dipole and the other properties are unchecked.", "properties": {"barrier for holes": {"bar": "missed, with an error in a change of 0.63 eV, where 0.5 was allowed and predicting no change gives 1.03", "least_change_taken_as_resolved": "0.65 eV"}}, "failed": {"barrier for electrons": "an error in a change of 1.63 eV, against a bar of 0.50 and 1.60 for predicting no change"}}, "known_limit": "Against 12 measured cases on GaN and SiC, ten of this method's conduction edges were within about 0.8 eV, as often high as low. MgO's was about 3 eV too low, and that of an oxide of Al and Ti 1.5 eV too high. So a change in the barrier for electrons between insulators was no better than predicting none.", "caveats": ["By our own rule, a cell is partly crystallised if its cations' strongest Bragg peak is over half a perfect crystal's. Glassy ones have 0.15 to 0.4 of it, and some lie between.", "The hybrid's gaps of these glasses can miss those of real films by about 2 eV either way. Silica's is 9.9 eV against a measured 8.9 (Afanas'ev and Stesmans, 2000), and MgO's barriers on GaN are 2.3 eV for holes and 0.1 for electrons, against a measured 1.2 and 2.8 (Supardan and colleagues, 2019)."], "against_photoemission": "This very pair wasn't compared. In the check's Al₂O₃ on GaN, the insulator's conduction edge over the channel's valence edge is 0.13 eV above the median of 3 series of measurements (whose values span 0.8 eV), and the barrier for holes is within 0.1 eV of the median of 2 series of measurements (whose values span 0.8 eV). This design may miss by another amount.", "quench_ps": 14.1, "partly_crystallised": false, "strongest_bragg_peak_of_the_cations": 0.222, "barriers_ev": {"electrons": 1.659, "holes": 1.238}, "r2scan_gap_at_one_k_point_ev": 1.905, "largest_force_left_ev_angstrom": 0.079, "structure_from_learned_potential": {"lattice_angstrom": [[9.567, 5.524, 0.0], [-9.567, 5.524, 0.0], [0.0, 0.0, 46.089]], "sites_fractional": [["Ga", 0.9997, 0.501, 0.6072], ["Ga", 0.1709, 0.8326, 0.6082], ["Ga", 0.993, 0.993, 0.6079], ["Ga", 0.1684, 0.3325, 0.6075], ["Ga", 0.3321, 0.6642, 0.6087], ["Ga", 0.3297, 0.1624, 0.6087], ["Ga", 0.5009, 0.5019, 0.6089], ["Ga", 0.6664, 0.8332, 0.6067], ["Ga", 0.5043, 0.0004, 0.6081], ["Ga", 0.6691, 0.3278, 0.6096], ["Ga", 0.8304, 0.6624, 0.6059], ["Ga", 0.8413, 0.1715, 0.607], ["N", 0.1681, 0.6658, 0.5943], ["N", 0.3367, 0.9998, 0.5944], ["N", 0.163, 0.1618, 0.595], ["N", 0.3352, 0.5002, 0.5944], ["N", 0.4974, 0.8309, 0.5951], ["N", 0.5008, 0.3319, 0.5972], ["N", 0.6653, 0.6662, 0.5934], ["N", 0.8319, 1.0, 0.5937], ["N", 0.6692, 0.1643, 0.5944], ["N", 0.8311, 0.4948, 0.5938], ["N", 0.002, 0.8295, 0.595], ["N", 0.0058, 0.3387, 0.5936], ["Ga", 0.167, 0.6665, 0.5521], ["Ga", 0.3339, 0.9999, 0.5522], ["Ga", 0.1662, 0.166, 0.5524], ["Ga", 0.3338, 0.5004, 0.5523], ["Ga", 0.4993, 0.8329, 0.5523], ["Ga", 0.5006, 0.3334, 0.5533], ["Ga", 0.6659, 0.6663, 0.5516], ["Ga", 0.8333, 0.0001, 0.5518], ["Ga", 0.667, 0.1666, 0.5522], ["Ga", 0.8328, 0.4987, 0.5519], ["Ga", 0.0008, 0.8331, 0.5522], ["Ga", 0.001, 0.3343, 0.5517], ["N", 0.0, 0.5, 0.5385], ["N", 0.1667, 0.8333, 0.5385], ["N", 0.0, 0.0, 0.5385], ["N", 0.1667, 0.3333, 0.5385], ["N", 0.3333, 0.6667, 0.5385], ["N", 0.3333, 0.1667, 0.5385], ["N", 0.5, 0.5, 0.5385], ["N", 0.6667, 0.8333, 0.5385], ["N", 0.5, 0.0, 0.5385], ["N", 0.6667, 0.3333, 0.5385], ["N", 0.8333, 0.6667, 0.5385], ["N", 0.8333, 0.1667, 0.5385], ["Ga", 0.0, 0.5, 0.4961], ["Ga", 0.1667, 0.8333, 0.4961], ["Ga", 0.0, 0.0, 0.4961], ["Ga", 0.1667, 0.3333, 0.4961], ["Ga", 0.3333, 0.6667, 0.4961], ["Ga", 0.3333, 0.1667, 0.4961], ["Ga", 0.5, 0.5, 0.4961], ["Ga", 0.6667, 0.8333, 0.4961], ["Ga", 0.5, 0.0, 0.4961], ["Ga", 0.6667, 0.3333, 0.4961], ["Ga", 0.8333, 0.6667, 0.4961], ["Ga", 0.8333, 0.1667, 0.4961], ["N", 0.1667, 0.6667, 0.4822], ["N", 0.3333, 1.0, 0.4822], ["N", 0.1667, 0.1667, 0.4822], ["N", 0.3333, 0.5, 0.4822], ["N", 0.5, 0.8333, 0.4822], ["N", 0.5, 0.3333, 0.4822], ["N", 0.6667, 0.6667, 0.4822], ["N", 0.8333, 1.0, 0.4822], ["N", 0.6667, 0.1667, 0.4822], ["N", 0.8333, 0.5, 0.4822], ["N", 0.0, 0.8333, 0.4822], ["N", 1.0, 0.3333, 0.4822], ["Ga", 0.1667, 0.6667, 0.4397], ["Ga", 0.3333, 1.0, 0.4397], ["Ga", 0.1667, 0.1667, 0.4397], ["Ga", 0.3333, 0.5, 0.4397], ["Ga", 0.5, 0.8333, 0.4397], ["Ga", 0.5, 0.3333, 0.4397], ["Ga", 0.6667, 0.6667, 0.4397], ["Ga", 0.8333, 1.0, 0.4397], ["Ga", 0.6667, 0.1667, 0.4397], ["Ga", 0.8333, 0.5, 0.4397], ["Ga", 0.0, 0.8333, 0.4397], ["Ga", 1.0, 0.3333, 0.4397], ["N", 0.0, 0.5, 0.4258], ["N", 0.1667, 0.8333, 0.4258], ["N", 0.0, 0.0, 0.4258], ["N", 0.1667, 0.3333, 0.4258], ["N", 0.3333, 0.6667, 0.4258], ["N", 0.3333, 0.1667, 0.4258], ["N", 0.5, 0.5, 0.4258], ["N", 0.6667, 0.8333, 0.4258], ["N", 0.5, 0.0, 0.4258], ["N", 0.6667, 0.3333, 0.4258], ["N", 0.8333, 0.6667, 0.4258], ["N", 0.8333, 0.1667, 0.4258], ["Ga", 0.0, 0.5, 0.3834], ["Ga", 0.1667, 0.8333, 0.3834], ["Ga", 0.0, 0.0, 0.3834], ["Ga", 0.1667, 0.3333, 0.3834], ["Ga", 0.3333, 0.6667, 0.3834], ["Ga", 0.3333, 0.1667, 0.3834], ["Ga", 0.5, 0.5, 0.3834], ["Ga", 0.6667, 0.8333, 0.3834], ["Ga", 0.5, 0.0, 0.3834], ["Ga", 0.6667, 0.3333, 0.3834], ["Ga", 0.8333, 0.6667, 0.3834], ["Ga", 0.8333, 0.1667, 0.3834], ["N", 0.1667, 0.6667, 0.3695], ["N", 0.3333, 1.0, 0.3695], ["N", 0.1667, 0.1667, 0.3695], ["N", 0.3333, 0.5, 0.3695], ["N", 0.5, 0.8333, 0.3695], ["N", 0.5, 0.3333, 0.3695], ["N", 0.6667, 0.6667, 0.3695], ["N", 0.8333, 1.0, 0.3695], ["N", 0.6667, 0.1667, 0.3695], ["N", 0.8333, 0.5, 0.3695], ["N", 0.0, 0.8333, 0.3695], ["N", 1.0, 0.3333, 0.3695], ["H", 0.3333, 1.0, 0.3473], ["H", 0.1667, 0.1667, 0.3473], ["H", 0.3333, 0.5, 0.3473], ["H", 0.5, 0.8333, 0.3473], ["H", 0.6667, 0.6667, 0.3473], ["H", 0.6667, 0.1667, 0.3473], ["H", 0.8333, 0.5, 0.3473], ["H", 0.0, 0.8333, 0.3473], ["H", 1.0, 0.3333, 0.3473], ["Ga", 0.999, 0.4982, 0.9985], ["Ga", 0.1596, 0.8296, 0.003], ["Ga", 0.0049, 0.0032, 0.9979], ["Ga", 0.1599, 0.3281, 0.9983], ["Ga", 0.3312, 0.6599, 0.9994], ["Ga", 0.3319, 0.1648, 0.9999], ["Ga", 0.5036, 0.4955, 0.0013], ["Ga", 0.6652, 0.8294, 0.001], ["Ga", 0.4899, 0.9893, 0.0004], ["Ga", 0.6605, 0.3235, 0.9989], ["Ga", 0.833, 0.6664, 0.9995], ["Ga", 0.8318, 0.1644, 0.0002], ["N", 0.1652, 0.6622, 0.0142], ["N", 0.3292, 0.9982, 0.0143], ["N", 0.1668, 0.168, 0.0139], ["N", 0.3316, 0.4932, 0.012], ["N", 0.4967, 0.8267, 0.0143], ["N", 0.4994, 0.3279, 0.0147], ["N", 0.6666, 0.6642, 0.0149], ["N", 0.8348, 0.9985, 0.0126], ["N", 0.6607, 0.1573, 0.0134], ["N", 0.8291, 0.4951, 0.012], ["N", 0.9952, 0.8338, 0.0144], ["N", 0.9982, 0.3317, 0.0138], ["Ga", 0.1665, 0.6654, 0.0563], ["Ga", 0.3333, 0.0005, 0.0566], ["Ga", 0.1667, 0.1671, 0.056], ["Ga", 0.3328, 0.4988, 0.0556], ["Ga", 0.4995, 0.8323, 0.0564], ["Ga", 0.5001, 0.3324, 0.0565], ["Ga", 0.6672, 0.6665, 0.0567], ["Ga", 0.8343, 1.0, 0.0557], ["Ga", 0.6659, 0.1655, 0.056], ["Ga", 0.8327, 0.4993, 0.0553], ["Ga", 0.9988, 0.8339, 0.0565], ["Ga", 0.0003, 0.3335, 0.056], ["N", 0.0, 0.5, 0.0702], ["N", 0.1667, 0.8333, 0.0702], ["N", 0.0, 0.0, 0.0702], ["N", 0.1667, 0.3333, 0.0702], ["N", 0.3333, 0.6667, 0.0702], ["N", 0.3333, 0.1667, 0.0702], ["N", 0.5, 0.5, 0.0702], ["N", 0.6667, 0.8333, 0.0702], ["N", 0.5, 0.0, 0.0702], ["N", 0.6667, 0.3333, 0.0702], ["N", 0.8333, 0.6667, 0.0702], ["N", 0.8333, 0.1667, 0.0702], ["Ga", 0.0, 0.5, 0.1127], ["Ga", 0.1667, 0.8333, 0.1127], ["Ga", 0.0, 0.0, 0.1127], ["Ga", 0.1667, 0.3333, 0.1127], ["Ga", 0.3333, 0.6667, 0.1127], ["Ga", 0.3333, 0.1667, 0.1127], ["Ga", 0.5, 0.5, 0.1127], ["Ga", 0.6667, 0.8333, 0.1127], ["Ga", 0.5, 0.0, 0.1127], ["Ga", 0.6667, 0.3333, 0.1127], ["Ga", 0.8333, 0.6667, 0.1127], ["Ga", 0.8333, 0.1667, 0.1127], ["N", 0.1667, 0.6667, 0.1266], ["N", 0.3333, 1.0, 0.1266], ["N", 0.1667, 0.1667, 0.1266], ["N", 0.3333, 0.5, 0.1266], ["N", 0.5, 0.8333, 0.1266], ["N", 0.5, 0.3333, 0.1266], ["N", 0.6667, 0.6667, 0.1266], ["N", 0.8333, 1.0, 0.1266], ["N", 0.6667, 0.1667, 0.1266], ["N", 0.8333, 0.5, 0.1266], ["N", 0.0, 0.8333, 0.1266], ["N", 1.0, 0.3333, 0.1266], ["Ga", 0.1667, 0.6667, 0.1691], ["Ga", 0.3333, 1.0, 0.1691], ["Ga", 0.1667, 0.1667, 0.1691], ["Ga", 0.3333, 0.5, 0.1691], ["Ga", 0.5, 0.8333, 0.1691], ["Ga", 0.5, 0.3333, 0.1691], ["Ga", 0.6667, 0.6667, 0.1691], ["Ga", 0.8333, 1.0, 0.1691], ["Ga", 0.6667, 0.1667, 0.1691], ["Ga", 0.8333, 0.5, 0.1691], ["Ga", 0.0, 0.8333, 0.1691], ["Ga", 1.0, 0.3333, 0.1691], ["N", 0.0, 0.5, 0.1829], ["N", 0.1667, 0.8333, 0.1829], ["N", 0.0, 0.0, 0.1829], ["N", 0.1667, 0.3333, 0.1829], ["N", 0.3333, 0.6667, 0.1829], ["N", 0.3333, 0.1667, 0.1829], ["N", 0.5, 0.5, 0.1829], ["N", 0.6667, 0.8333, 0.1829], ["N", 0.5, 0.0, 0.1829], ["N", 0.6667, 0.3333, 0.1829], ["N", 0.8333, 0.6667, 0.1829], ["N", 0.8333, 0.1667, 0.1829], ["Ga", 0.0, 0.5, 0.2254], ["Ga", 0.1667, 0.8333, 0.2254], ["Ga", 0.0, 0.0, 0.2254], ["Ga", 0.1667, 0.3333, 0.2254], ["Ga", 0.3333, 0.6667, 0.2254], ["Ga", 0.3333, 0.1667, 0.2254], ["Ga", 0.5, 0.5, 0.2254], ["Ga", 0.6667, 0.8333, 0.2254], ["Ga", 0.5, 0.0, 0.2254], ["Ga", 0.6667, 0.3333, 0.2254], ["Ga", 0.8333, 0.6667, 0.2254], ["Ga", 0.8333, 0.1667, 0.2254], ["N", 0.1667, 0.6667, 0.2393], ["N", 0.3333, 1.0, 0.2393], ["N", 0.1667, 0.1667, 0.2393], ["N", 0.3333, 0.5, 0.2393], ["N", 0.5, 0.8333, 0.2393], ["N", 0.5, 0.3333, 0.2393], ["N", 0.6667, 0.6667, 0.2393], ["N", 0.8333, 1.0, 0.2393], ["N", 0.6667, 0.1667, 0.2393], ["N", 0.8333, 0.5, 0.2393], ["N", 0.0, 0.8333, 0.2393], ["N", 1.0, 0.3333, 0.2393], ["H", 0.3333, 1.0, 0.2614], ["H", 0.1667, 0.1667, 0.2614], ["H", 0.3333, 0.5, 0.2614], ["H", 0.5, 0.8333, 0.2614], ["H", 0.6667, 0.6667, 0.2614], ["H", 0.6667, 0.1667, 0.2614], ["H", 0.8333, 0.5, 0.2614], ["H", 0.0, 0.8333, 0.2614], ["H", 1.0, 0.3333, 0.2614], ["O", 0.1666, 0.4496, 0.6902], ["Al", 0.7984, 0.1672, 0.7859], ["Al", 0.7178, 0.0154, 0.8901], ["Al", 0.9656, 0.7396, 0.8776], ["O", 0.7403, 0.0993, 0.8547], ["O", 0.1519, 0.1501, 0.9017], ["O", 0.8716, 0.729, 0.8456], ["O", 0.7087, 0.263, 0.7923], ["Al", 0.1455, 0.6294, 0.8268], ["Al", 0.2607, 0.4486, 0.7218], ["O", 0.9993, 0.5421, 0.6473], ["O", 0.6043, 0.3717, 0.9097], ["O", 0.9397, 0.9973, 0.8492], ["O", 0.9278, 0.7233, 0.7439], ["Zn", 0.5674, 0.1271, 0.8575], ["Al", 0.3464, 0.8696, 0.7782], ["O", 0.2574, 0.8146, 0.8121], ["O", 0.4944, 0.5353, 0.649], ["O", 0.3141, 0.6563, 0.9586], ["Zn", 0.1541, 0.8572, 0.7177], ["O", 0.8743, 0.203, 0.6457], ["O", 0.6161, 0.2737, 0.9593], ["Zn", 0.1331, 0.0658, 0.6688], ["O", 0.9878, 0.8987, 0.7944], ["Zn", 0.5396, 0.8701, 0.6753], ["O", 0.3962, 0.9609, 0.8693], ["Al", 0.7693, 0.4082, 0.8965], ["O", 0.1076, 0.4479, 0.911], ["O", 0.3513, 0.3511, 0.922], ["Al", 0.4954, 0.3385, 0.9416], ["O", 0.7447, 0.7797, 0.6929], ["O", 0.2406, 0.6647, 0.8613], ["Al", 0.6142, 0.8189, 0.7854], ["O", 0.4741, 0.5669, 0.7783], ["Al", 0.7077, 0.65, 0.8302], ["O", 0.4387, 0.7782, 0.7802], ["Al", 0.984, 0.0231, 0.8893], ["O", 0.2042, 0.2728, 0.8046], ["O", 0.508, 0.8896, 0.7161], ["O", 0.143, 0.8089, 0.9635], ["O", 0.0547, 0.0298, 0.9588], ["Zn", 0.8581, 0.2942, 0.8482], ["O", 0.099, 0.9861, 0.7069], ["O", 0.34, 0.1968, 0.9602], ["Zn", 0.0409, 0.7615, 0.7806], ["O", 0.7114, 0.3232, 0.6489], ["Al", 0.6724, 0.6655, 0.9463], ["Al", 0.3316, 0.5897, 0.7801], ["O", 0.793, 0.1608, 0.7478], ["O", 0.3046, 0.1178, 0.6479], ["O", 0.8352, 0.6956, 0.9597], ["Al", 0.1912, 0.1903, 0.9407], ["O", 0.7324, 0.0272, 0.6845], ["O", 0.8307, 0.3159, 0.9161], ["O", 0.4551, 0.7642, 0.9041], ["O", 0.7042, 0.3313, 0.8613], ["Al", 0.7338, 0.1897, 0.6717], ["Zn", 0.058, 0.111, 0.7873], ["Al", 0.0212, 0.9052, 0.8325], ["O", 0.1184, 0.6814, 0.7002], ["O", 0.6926, 0.7861, 0.815], ["O", 0.4214, 0.5548, 0.7021], ["O", 0.3104, 0.6488, 0.6505], ["Al", 0.0238, 0.295, 0.6728], ["Al", 0.8034, 0.5577, 0.7315], ["O", 0.6861, 0.8182, 0.751], ["Zn", 0.0933, 0.5924, 0.7377], ["Al", 0.5251, 0.1742, 0.7902], ["Al", 0.349, 0.9966, 0.6626], ["Al", 0.2773, 0.3153, 0.8838], ["Al", 0.3273, 0.504, 0.6669], ["O", 0.1839, 0.3442, 0.6472], ["O", 0.6567, 0.8564, 0.8689], ["O", 0.4543, 0.2879, 0.7915], ["Al", 0.8276, 0.4965, 0.6628], ["O", 0.9993, 0.4798, 0.959], ["O", 0.2089, 0.0464, 0.8255], ["O", 0.22, 0.5313, 0.8095], ["O", 0.2157, 0.7695, 0.9142], ["O", 0.3471, 0.9988, 0.6997], ["O", 0.0008, 0.1342, 0.6885], ["Al", 0.1166, 0.3529, 0.8226], ["O", 0.8771, 0.4537, 0.7443], ["O", 0.1155, 0.8365, 0.8551], ["O", 0.8789, 0.0766, 0.9052], ["O", 0.1303, 0.3075, 0.9567], ["O", 0.6953, 0.5323, 0.8031], ["O", 0.3778, 0.284, 0.857], ["Al", 0.8033, 0.293, 0.7251], ["Al", 0.2852, 0.8007, 0.9492], ["Al", 0.6683, 0.6658, 0.6628], ["O", 0.5103, 0.0117, 0.6495], ["O", 0.212, 0.8314, 0.6481], ["O", 0.9699, 0.8633, 0.9017], ["Al", 0.1737, 0.4867, 0.8746], ["O", 0.0051, 0.6027, 0.8032], ["O", 0.9684, 0.0561, 0.7508], ["Al", 0.3199, 0.2277, 0.8212], ["O", 0.5761, 0.5792, 0.8555], ["Zn", 0.3066, 0.5132, 0.93], ["O", 0.46, 0.0435, 0.7615], ["O", 0.1523, 0.3248, 0.8592], ["Al", 0.0836, 0.1235, 0.7219], ["O", 0.9521, 0.246, 0.8057], ["O", 0.2253, 0.2831, 0.729], ["O", 0.6483, 0.8009, 0.9614], ["O", 0.633, 0.6523, 0.9108], ["O", 0.6356, 0.189, 0.7069], ["O", 0.2265, 0.5355, 0.7491], ["O", 0.0328, 0.4538, 0.8468], ["O", 0.2012, 0.7966, 0.7549], ["O", 0.7802, 0.6156, 0.6443], ["Zn", 0.5541, 0.8703, 0.9384], ["Zn", 0.048, 0.5913, 0.9241], ["Al", 0.5369, 0.6742, 0.884], ["O", 0.8897, 0.319, 0.6916], ["Al", 0.5538, 0.4668, 0.7786], ["O", 0.5507, 0.4978, 0.9623], ["Al", 0.9822, 0.3287, 0.9392], ["O", 0.7763, 0.5219, 0.6954], ["O", 0.6343, 0.509, 0.7443], ["O", 0.457, 0.0777, 0.821], ["Al", 0.3355, 0.7998, 0.8863], ["Zn", 0.88, 0.8572, 0.7555], ["O", 0.8311, 0.1879, 0.9604], ["O", 0.9122, 0.5801, 0.895], ["Zn", 0.7079, 0.9793, 0.7281], ["O", 0.3487, 0.5152, 0.8856], ["Al", 0.7554, 0.9485, 0.8369], ["Al", 0.2897, 0.9483, 0.8388], ["Zn", 0.0078, 0.8492, 0.9425], ["Al", 0.8353, 0.9531, 0.6731], ["Zn", 0.5917, 0.6499, 0.7256], ["Al", 0.4878, 0.0362, 0.7221], ["O", 0.7065, 0.9967, 0.7999], ["O", 0.666, 0.8214, 0.6469], ["O", 0.6196, 0.049, 0.9155], ["O", 0.4468, 0.9407, 0.9613], ["Al", 0.161, 0.6623, 0.6656], ["Zn", 0.558, 0.4162, 0.8724], ["Al", 0.697, 0.1926, 0.9396], ["Zn", 0.8236, 0.4612, 0.798], ["O", 0.9584, 0.9587, 0.6468]]}, "structure_after_r2scan": {"lattice_angstrom": [[9.567, 5.524, 0.0], [-9.567, 5.524, 0.0], [0.0, 0.0, 46.089]], "sites_fractional": [["Ga", 0.0003, 0.5034, 0.6077], ["Ga", 0.1717, 0.8349, 0.6084], ["Ga", 0.9935, 0.9947, 0.6084], ["Ga", 0.1688, 0.3342, 0.6081], ["Ga", 0.3321, 0.665, 0.6092], ["Ga", 0.3305, 0.1644, 0.6091], ["Ga", 0.5012, 0.5038, 0.6095], ["Ga", 0.6666, 0.8352, 0.6073], ["Ga", 0.5043, 0.0013, 0.6086], ["Ga", 0.6703, 0.3295, 0.6103], ["Ga", 0.8303, 0.6642, 0.6065], ["Ga", 0.8425, 0.1735, 0.6078], ["N", 0.1689, 0.6679, 0.5945], ["N", 0.3374, 0.0018, 0.5945], ["N", 0.1637, 0.1633, 0.5952], ["N", 0.3357, 0.5016, 0.5946], ["N", 0.4973, 0.8319, 0.5953], ["N", 0.5019, 0.3339, 0.5975], ["N", 0.6656, 0.6681, 0.5937], ["N", 0.8325, 0.0019, 0.594], ["N", 0.6701, 0.1659, 0.5949], ["N", 0.8315, 0.497, 0.5941], ["N", 0.002, 0.831, 0.5953], ["N", 0.0064, 0.3408, 0.5939], ["Ga", 0.1671, 0.6667, 0.5523], ["Ga", 0.3341, 0.0003, 0.5524], ["Ga", 0.1662, 0.1662, 0.5527], ["Ga", 0.3338, 0.5005, 0.5525], ["Ga", 0.4992, 0.833, 0.5526], ["Ga", 0.5007, 0.3337, 0.5535], ["Ga", 0.666, 0.6666, 0.5519], ["Ga", 0.8333, 0.0005, 0.5521], ["Ga", 0.6671, 0.1667, 0.5526], ["Ga", 0.8329, 0.499, 0.5521], ["Ga", 0.0007, 0.8331, 0.5525], ["Ga", 0.0011, 0.3347, 0.552], ["N", 0.0, 0.5, 0.5385], ["N", 0.1667, 0.8333, 0.5385], ["N", 0.0, 0.0, 0.5385], ["N", 0.1667, 0.3333, 0.5385], ["N", 0.3333, 0.6667, 0.5385], ["N", 0.3333, 0.1667, 0.5385], ["N", 0.5, 0.5, 0.5385], ["N", 0.6667, 0.8333, 0.5385], ["N", 0.5, 0.0, 0.5385], ["N", 0.6667, 0.3333, 0.5385], ["N", 0.8333, 0.6667, 0.5385], ["N", 0.8333, 0.1667, 0.5385], ["Ga", 0.0, 0.5, 0.4961], ["Ga", 0.1667, 0.8333, 0.4961], ["Ga", 0.0, 0.0, 0.4961], ["Ga", 0.1667, 0.3333, 0.4961], ["Ga", 0.3333, 0.6667, 0.4961], ["Ga", 0.3333, 0.1667, 0.4961], ["Ga", 0.5, 0.5, 0.4961], ["Ga", 0.6667, 0.8333, 0.4961], ["Ga", 0.5, 0.0, 0.4961], ["Ga", 0.6667, 0.3333, 0.4961], ["Ga", 0.8333, 0.6667, 0.4961], ["Ga", 0.8333, 0.1667, 0.4961], ["N", 0.1667, 0.6667, 0.4822], ["N", 0.3333, 1.0, 0.4822], ["N", 0.1667, 0.1667, 0.4822], ["N", 0.3333, 0.5, 0.4822], ["N", 0.5, 0.8333, 0.4822], ["N", 0.5, 0.3333, 0.4822], ["N", 0.6667, 0.6667, 0.4822], ["N", 0.8333, 1.0, 0.4822], ["N", 0.6667, 0.1667, 0.4822], ["N", 0.8333, 0.5, 0.4822], ["N", 0.0, 0.8333, 0.4822], ["N", 1.0, 0.3333, 0.4822], ["Ga", 0.1667, 0.6667, 0.4397], ["Ga", 0.3333, 1.0, 0.4397], ["Ga", 0.1667, 0.1667, 0.4397], ["Ga", 0.3333, 0.5, 0.4397], ["Ga", 0.5, 0.8333, 0.4397], ["Ga", 0.5, 0.3333, 0.4397], ["Ga", 0.6667, 0.6667, 0.4397], ["Ga", 0.8333, 1.0, 0.4397], ["Ga", 0.6667, 0.1667, 0.4397], ["Ga", 0.8333, 0.5, 0.4397], ["Ga", 0.0, 0.8333, 0.4397], ["Ga", 1.0, 0.3333, 0.4397], ["N", 0.0, 0.5, 0.4258], ["N", 0.1667, 0.8333, 0.4258], ["N", 0.0, 0.0, 0.4258], ["N", 0.1667, 0.3333, 0.4258], ["N", 0.3333, 0.6667, 0.4258], ["N", 0.3333, 0.1667, 0.4258], ["N", 0.5, 0.5, 0.4258], ["N", 0.6667, 0.8333, 0.4258], ["N", 0.5, 0.0, 0.4258], ["N", 0.6667, 0.3333, 0.4258], ["N", 0.8333, 0.6667, 0.4258], ["N", 0.8333, 0.1667, 0.4258], ["Ga", 0.0, 0.5, 0.3834], ["Ga", 0.1667, 0.8333, 0.3834], ["Ga", 0.0, 0.0, 0.3834], ["Ga", 0.1667, 0.3333, 0.3834], ["Ga", 0.3333, 0.6667, 0.3834], ["Ga", 0.3333, 0.1667, 0.3834], ["Ga", 0.5, 0.5, 0.3834], ["Ga", 0.6667, 0.8333, 0.3834], ["Ga", 0.5, 0.0, 0.3834], ["Ga", 0.6667, 0.3333, 0.3834], ["Ga", 0.8333, 0.6667, 0.3834], ["Ga", 0.8333, 0.1667, 0.3834], ["N", 0.1667, 0.6667, 0.3695], ["N", 0.3333, 1.0, 0.3695], ["N", 0.1667, 0.1667, 0.3695], ["N", 0.3333, 0.5, 0.3695], ["N", 0.5, 0.8333, 0.3695], ["N", 0.5, 0.3333, 0.3695], ["N", 0.6667, 0.6667, 0.3695], ["N", 0.8333, 1.0, 0.3695], ["N", 0.6667, 0.1667, 0.3695], ["N", 0.8333, 0.5, 0.3695], ["N", 0.0, 0.8333, 0.3695], ["N", 1.0, 0.3333, 0.3695], ["H", 0.3333, 1.0, 0.3473], ["H", 0.1667, 0.1667, 0.3473], ["H", 0.3333, 0.5, 0.3473], ["H", 0.5, 0.8333, 0.3473], ["H", 0.6667, 0.6667, 0.3473], ["H", 0.6667, 0.1667, 0.3473], ["H", 0.8333, 0.5, 0.3473], ["H", 0.0, 0.8333, 0.3473], ["H", 1.0, 0.3333, 0.3473], ["Ga", 0.0005, 0.502, 0.9991], ["Ga", 0.1608, 0.8327, 0.0032], ["Ga", 0.0066, 0.0068, 0.9982], ["Ga", 0.1607, 0.3313, 0.9987], ["Ga", 0.3324, 0.6635, 0.9998], ["Ga", 0.3331, 0.1688, 0.0], ["Ga", 0.505, 0.4991, 0.0015], ["Ga", 0.6663, 0.8329, 0.0015], ["Ga", 0.4916, 0.9934, 0.0008], ["Ga", 0.6615, 0.3272, 0.9991], ["Ga", 0.834, 0.6698, 0.9998], ["Ga", 0.8331, 0.1688, 0.0003], ["N", 0.1667, 0.6656, 0.0146], ["N", 0.3302, 0.0018, 0.0145], ["N", 0.1682, 0.1713, 0.0142], ["N", 0.3328, 0.4965, 0.0122], ["N", 0.4978, 0.8301, 0.0146], ["N", 0.5007, 0.3315, 0.0148], ["N", 0.6678, 0.6674, 0.0152], ["N", 0.8364, 0.0025, 0.0126], ["N", 0.662, 0.161, 0.0136], ["N", 0.8302, 0.4984, 0.0123], ["N", 0.9965, 0.8369, 0.0146], ["N", 0.9994, 0.3351, 0.0141], ["Ga", 0.1666, 0.6658, 0.0564], ["Ga", 0.3334, 0.001, 0.0565], ["Ga", 0.1668, 0.1674, 0.056], ["Ga", 0.3328, 0.4991, 0.0556], ["Ga", 0.4995, 0.8327, 0.0565], ["Ga", 0.5002, 0.3327, 0.0565], ["Ga", 0.6673, 0.6668, 0.0567], ["Ga", 0.8346, 0.0007, 0.0556], ["Ga", 0.666, 0.166, 0.056], ["Ga", 0.8328, 0.4997, 0.0553], ["Ga", 0.9988, 0.8342, 0.0565], ["Ga", 0.0005, 0.3339, 0.0561], ["N", 0.0, 0.5, 0.0702], ["N", 0.1667, 0.8333, 0.0702], ["N", 0.0, 0.0, 0.0702], ["N", 0.1667, 0.3333, 0.0702], ["N", 0.3333, 0.6667, 0.0702], ["N", 0.3333, 0.1667, 0.0702], ["N", 0.5, 0.5, 0.0702], ["N", 0.6667, 0.8333, 0.0702], ["N", 0.5, 0.0, 0.0702], ["N", 0.6667, 0.3333, 0.0702], ["N", 0.8333, 0.6667, 0.0702], ["N", 0.8333, 0.1667, 0.0702], ["Ga", 0.0, 0.5, 0.1127], ["Ga", 0.1667, 0.8333, 0.1127], ["Ga", 0.0, 0.0, 0.1127], ["Ga", 0.1667, 0.3333, 0.1127], ["Ga", 0.3333, 0.6667, 0.1127], ["Ga", 0.3333, 0.1667, 0.1127], ["Ga", 0.5, 0.5, 0.1127], ["Ga", 0.6667, 0.8333, 0.1127], ["Ga", 0.5, 0.0, 0.1127], ["Ga", 0.6667, 0.3333, 0.1127], ["Ga", 0.8333, 0.6667, 0.1127], ["Ga", 0.8333, 0.1667, 0.1127], ["N", 0.1667, 0.6667, 0.1266], ["N", 0.3333, 1.0, 0.1266], ["N", 0.1667, 0.1667, 0.1266], ["N", 0.3333, 0.5, 0.1266], ["N", 0.5, 0.8333, 0.1266], ["N", 0.5, 0.3333, 0.1266], ["N", 0.6667, 0.6667, 0.1266], ["N", 0.8333, 1.0, 0.1266], ["N", 0.6667, 0.1667, 0.1266], ["N", 0.8333, 0.5, 0.1266], ["N", 0.0, 0.8333, 0.1266], ["N", 1.0, 0.3333, 0.1266], ["Ga", 0.1667, 0.6667, 0.1691], ["Ga", 0.3333, 1.0, 0.1691], ["Ga", 0.1667, 0.1667, 0.1691], ["Ga", 0.3333, 0.5, 0.1691], ["Ga", 0.5, 0.8333, 0.1691], ["Ga", 0.5, 0.3333, 0.1691], ["Ga", 0.6667, 0.6667, 0.1691], ["Ga", 0.8333, 1.0, 0.1691], ["Ga", 0.6667, 0.1667, 0.1691], ["Ga", 0.8333, 0.5, 0.1691], ["Ga", 0.0, 0.8333, 0.1691], ["Ga", 1.0, 0.3333, 0.1691], ["N", 0.0, 0.5, 0.1829], ["N", 0.1667, 0.8333, 0.1829], ["N", 0.0, 0.0, 0.1829], ["N", 0.1667, 0.3333, 0.1829], ["N", 0.3333, 0.6667, 0.1829], ["N", 0.3333, 0.1667, 0.1829], ["N", 0.5, 0.5, 0.1829], ["N", 0.6667, 0.8333, 0.1829], ["N", 0.5, 0.0, 0.1829], ["N", 0.6667, 0.3333, 0.1829], ["N", 0.8333, 0.6667, 0.1829], ["N", 0.8333, 0.1667, 0.1829], ["Ga", 0.0, 0.5, 0.2254], ["Ga", 0.1667, 0.8333, 0.2254], ["Ga", 0.0, 0.0, 0.2254], ["Ga", 0.1667, 0.3333, 0.2254], ["Ga", 0.3333, 0.6667, 0.2254], ["Ga", 0.3333, 0.1667, 0.2254], ["Ga", 0.5, 0.5, 0.2254], ["Ga", 0.6667, 0.8333, 0.2254], ["Ga", 0.5, 0.0, 0.2254], ["Ga", 0.6667, 0.3333, 0.2254], ["Ga", 0.8333, 0.6667, 0.2254], ["Ga", 0.8333, 0.1667, 0.2254], ["N", 0.1667, 0.6667, 0.2393], ["N", 0.3333, 1.0, 0.2393], ["N", 0.1667, 0.1667, 0.2393], ["N", 0.3333, 0.5, 0.2393], ["N", 0.5, 0.8333, 0.2393], ["N", 0.5, 0.3333, 0.2393], ["N", 0.6667, 0.6667, 0.2393], ["N", 0.8333, 1.0, 0.2393], ["N", 0.6667, 0.1667, 0.2393], ["N", 0.8333, 0.5, 0.2393], ["N", 0.0, 0.8333, 0.2393], ["N", 1.0, 0.3333, 0.2393], ["H", 0.3333, 1.0, 0.2614], ["H", 0.1667, 0.1667, 0.2614], ["H", 0.3333, 0.5, 0.2614], ["H", 0.5, 0.8333, 0.2614], ["H", 0.6667, 0.6667, 0.2614], ["H", 0.6667, 0.1667, 0.2614], ["H", 0.8333, 0.5, 0.2614], ["H", 0.0, 0.8333, 0.2614], ["H", 1.0, 0.3333, 0.2614], ["O", 0.1739, 0.4476, 0.692], ["Al", 0.8037, 0.1824, 0.7869], ["Al", 0.7184, 0.0239, 0.8904], ["Al", 0.9699, 0.7488, 0.8781], ["O", 0.7449, 0.111, 0.8557], ["O", 0.1522, 0.1597, 0.9022], ["O", 0.8739, 0.7398, 0.8468], ["O", 0.7101, 0.2752, 0.7918], ["Al", 0.1507, 0.6404, 0.8282], ["Al", 0.2721, 0.4519, 0.7231], ["O", 0.9996, 0.5488, 0.6476], ["O", 0.6089, 0.3813, 0.9099], ["O", 0.9427, 0.0072, 0.85], ["O", 0.936, 0.7339, 0.7444], ["Zn", 0.5727, 0.1393, 0.8575], ["Al", 0.3512, 0.8772, 0.779], ["O", 0.2614, 0.8254, 0.8127], ["O", 0.4948, 0.5396, 0.6495], ["O", 0.3162, 0.6625, 0.9592], ["Zn", 0.1566, 0.86, 0.7187], ["O", 0.8798, 0.2088, 0.6463], ["O", 0.6182, 0.2811, 0.9596], ["Zn", 0.1365, 0.0687, 0.6693], ["O", 0.9942, 0.9038, 0.7953], ["Zn", 0.5456, 0.88, 0.6767], ["O", 0.4006, 0.9743, 0.87], ["Al", 0.7739, 0.4184, 0.8964], ["O", 0.1125, 0.4576, 0.9118], ["O", 0.3534, 0.3588, 0.9223], ["Al", 0.4979, 0.3466, 0.9414], ["O", 0.7485, 0.7854, 0.6934], ["O", 0.2517, 0.6786, 0.8618], ["Al", 0.6216, 0.8353, 0.7862], ["O", 0.4765, 0.5706, 0.7781], ["Al", 0.7112, 0.6627, 0.8309], ["O", 0.4441, 0.7864, 0.7815], ["Al", 0.9854, 0.0308, 0.8899], ["O", 0.2055, 0.2811, 0.8052], ["O", 0.5164, 0.9001, 0.7175], ["O", 0.1452, 0.8132, 0.9639], ["O", 0.0594, 0.0361, 0.9594], ["Zn", 0.8668, 0.3056, 0.8486], ["O", 0.1058, 0.991, 0.7073], ["O", 0.3426, 0.2064, 0.9607], ["Zn", 0.047, 0.7658, 0.7813], ["O", 0.7149, 0.3277, 0.6497], ["Al", 0.6752, 0.6725, 0.9464], ["Al", 0.3373, 0.5974, 0.7811], ["O", 0.8036, 0.1724, 0.7488], ["O", 0.3078, 0.1222, 0.6484], ["O", 0.8375, 0.7027, 0.9602], ["Al", 0.1936, 0.1983, 0.9409], ["O", 0.7385, 0.0342, 0.6852], ["O", 0.8354, 0.327, 0.9165], ["O", 0.4593, 0.775, 0.905], ["O", 0.7114, 0.3443, 0.8611], ["Al", 0.7429, 0.1984, 0.6728], ["Zn", 0.076, 0.1125, 0.7876], ["Al", 0.0242, 0.9139, 0.8335], ["O", 0.1293, 0.6876, 0.7006], ["O", 0.6993, 0.7998, 0.8153], ["O", 0.4302, 0.5621, 0.7028], ["O", 0.3064, 0.6484, 0.6507], ["Al", 0.0303, 0.2982, 0.6738], ["Al", 0.8139, 0.5676, 0.7322], ["O", 0.6926, 0.8291, 0.7521], ["Zn", 0.1026, 0.5961, 0.7378], ["Al", 0.5271, 0.1836, 0.7904], ["Al", 0.3515, 0.0008, 0.6631], ["Al", 0.2791, 0.3246, 0.8843], ["Al", 0.3292, 0.5083, 0.6679], ["O", 0.1856, 0.3482, 0.6476], ["O", 0.6574, 0.8663, 0.869], ["O", 0.4571, 0.2976, 0.7921], ["Al", 0.8283, 0.5026, 0.6631], ["O", 0.0033, 0.4876, 0.9597], ["O", 0.2118, 0.0578, 0.8264], ["O", 0.2247, 0.5418, 0.8104], ["O", 0.2199, 0.7785, 0.9144], ["O", 0.3531, 0.0046, 0.7001], ["O", 0.0058, 0.1372, 0.6895], ["Al", 0.1205, 0.3634, 0.8232], ["O", 0.8892, 0.4646, 0.7443], ["O", 0.12, 0.8469, 0.8559], ["O", 0.8759, 0.0767, 0.9063], ["O", 0.1301, 0.3118, 0.9574], ["O", 0.6977, 0.5423, 0.8046], ["O", 0.3817, 0.2946, 0.8577], ["Al", 0.8122, 0.303, 0.7259], ["Al", 0.2886, 0.8071, 0.9494], ["Al", 0.6677, 0.672, 0.6634], ["O", 0.5095, 0.0115, 0.6496], ["O", 0.2127, 0.837, 0.6483], ["O", 0.9745, 0.8727, 0.9022], ["Al", 0.179, 0.4991, 0.8753], ["O", 0.0072, 0.6115, 0.8055], ["O", 0.9793, 0.0637, 0.7519], ["Al", 0.3245, 0.2391, 0.8221], ["O", 0.5778, 0.5907, 0.8557], ["Zn", 0.3142, 0.5263, 0.93], ["O", 0.4633, 0.0513, 0.762], ["O", 0.1553, 0.3355, 0.8597], ["Al", 0.092, 0.1285, 0.7227], ["O", 0.9502, 0.2666, 0.8086], ["O", 0.2374, 0.2858, 0.7298], ["O", 0.6501, 0.8062, 0.9621], ["O", 0.6348, 0.6623, 0.9112], ["O", 0.644, 0.1969, 0.7077], ["O", 0.2329, 0.5378, 0.75], ["O", 0.0391, 0.4707, 0.8491], ["O", 0.2071, 0.8002, 0.7554], ["O", 0.7792, 0.6201, 0.645], ["Zn", 0.5612, 0.881, 0.9391], ["Zn", 0.0515, 0.5999, 0.9246], ["Al", 0.5398, 0.6854, 0.8842], ["O", 0.8983, 0.3246, 0.6925], ["Al", 0.5605, 0.4756, 0.7792], ["O", 0.5535, 0.505, 0.9626], ["Al", 0.9867, 0.3385, 0.9398], ["O", 0.7853, 0.5286, 0.6963], ["O", 0.6455, 0.5194, 0.7453], ["O", 0.4605, 0.0891, 0.8214], ["Al", 0.3424, 0.8133, 0.8869], ["Zn", 0.8834, 0.8634, 0.7573], ["O", 0.8333, 0.198, 0.9608], ["O", 0.9152, 0.5909, 0.896], ["Zn", 0.7171, 0.9912, 0.7293], ["O", 0.3529, 0.5253, 0.8863], ["Al", 0.7599, 0.9612, 0.8375], ["Al", 0.2939, 0.9596, 0.8393], ["Zn", 0.0112, 0.8559, 0.9427], ["Al", 0.8403, 0.9583, 0.6742], ["Zn", 0.5986, 0.6583, 0.7272], ["Al", 0.4933, 0.0454, 0.7227], ["O", 0.712, 0.0115, 0.8007], ["O", 0.6662, 0.8257, 0.6474], ["O", 0.6221, 0.0588, 0.916], ["O", 0.4493, 0.9461, 0.9619], ["Al", 0.162, 0.6692, 0.6655], ["Zn", 0.5624, 0.4288, 0.8729], ["Al", 0.701, 0.2036, 0.9395], ["Zn", 0.8253, 0.47, 0.8017], ["O", 0.961, 0.9641, 0.6474]]}, "definitions": "The barrier for holes is the channel's valence edge less the insulator's, and that for electrons is the insulator's conduction edge less the channel's. By our own rule, the glass's valence edge passes over one filled level for every 20 anions, which in oxides usually puts it 0.2 to 0.7 eV under the highest, and with nitrogen can put it further. Its conduction edge passes over up to as many empty levels that are spread over fewer than ten atoms.", "run_times": ["r²SCAN and HSE06 on the channel's crystal (4 atoms): 11 s on 16 vCPUs (Intel Xeon).", "melt, quench and vibrations of the glass with PET-MAD, 6 runs (127 atoms): 2,725 to 2,866 s each on 4 vCPUs (AMD EPYC).", "r²SCAN relaxation of the glass in the DFT code, 6 runs (127 atoms): 168 to 658 s each on 16 vCPUs (AMD EPYC, Intel Xeon).", "levels of the glass in the DFT code, once with HSE06 and twice with dielectric-dependent PBE0, 6 runs (127 atoms): 252 to 1,050 s each on 16 vCPUs (AMD EPYC, Intel Xeon).", "melt and quench of the insulator on the channel with PET-MAD, 10 runs (311 atoms): 808 to 1,613 s each on 16 vCPUs (AMD EPYC, Intel Xeon).", "r²SCAN relaxation of the stack in the DFT code, 10 runs (401 atoms): 300 to 1,092 s each on 16 vCPUs (AMD EPYC, Intel Xeon)."]}